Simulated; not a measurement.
{"material": "amorphous SiO₂/largely crystalline HfO₂ with an oxide layer of 75% Gd and 25% Be", "family": "dipole layers between amorphous silica and largely crystalline hafnia", "design": {"dopant": "Be", "codopant": "Gd", "share": 75}, "added_cations_1e14_per_cm2": {"Be": 1.81, "Gd": 5.44}, "method": "Learned potentials made this structure. NEP89 quenched the two films, and PET-MAD relaxed them, and then, with every mass set to 25 u, melted the middle of the stack at 5000 K, held it at 3200 K for 4.5 ps, cooled it to 1400 K in 9 ps and then to 100 K, and relaxed it. r²SCAN in VASP at 420 eV (PAW, Γ point, dipole correction) then relaxed it for up to 12 steps, towards 0.12 eV/Å. Atoms tagged 0 stayed where the potentials put them, and those tagged 2 moved as one body. A threshold shift is the vacuum step of a blank, which is the same stack with a layer of HfO₂, less this stack's. The learned potential is poor for open 4f shells, so it melted Y in place of Gd, and only the DFT relaxation tells the two apart. There Gd is trivalent, with its 4f electrons held in the core, so their levels are left out of the gap. Our DFT code has no PAW file of Eu, Gd or Yb with 4f in the core, so VASP calculated these cells. The undoped ones are our DFT code's.", "check_against_measurements": "This method missed its check: for six elements, differences between mean shifts were 0.32 V off, where 0.25 was allowed and predicting no change gives 0.44. That supports a large change's direction, and not its size. The other quantities are unchecked. No measured shift was compared for Be. Measured with Gd alone, in other stacks: about −0.35 V from a cap of unknown dose, though +0.11 V without the gate's silicon overlayer (Caraveo-Frescas et al., Applied Physics Letters, 2012).", "limits": "There is no silicon channel, gate metal or fixed charge, and the layer was put at the interface by hand. The potentials have no explicit long-range electrostatics. PET-MAD's energies favour large dipoles more than r²SCAN's do, so it probably exaggerates differences between layers. The slab's free faces can set its gap. The melt's height is fixed by an assumed volume for each oxide, which the added thickness mostly repeats.", "note": "This is one small glass. Its step scatters from glass to glass by 0.6 to 1.2 V, depending on the layer, so only the mean of many is a prediction. A state's shares are of its weight inside VASP's PAW spheres, and another division would give other shares.", "zero_of_the_shifts": "The blank only adds HfO₂ to HfO₂, which should shift nothing, yet its vacuum step lies 0.26 ± 0.05 V from that of the stack with no layer, for an unknown cause. So the zero of these shifts is unsure by about that much, and those from the blank were mostly more negative than the measured ones.", "threshold_shift_of_all_cells_V": {"mean": -0.339, "standard_error": 0.062, "cells": 125, "mean_from_the_stack_with_no_layer": -0.072}, "r2SCAN": {"vacuum_step_hafnia_less_silica_eV": -0.8, "slab_gap_eV": 4.359, "highest_filled_state_shares": {"O": 0.92, "Si": 0.0, "Hf": 0.06, "Gd": 0.02, "Be": 0.0}, "lowest_empty_state_shares": {"O": 0.25, "Si": 0.03, "Hf": 0.45, "Gd": 0.27, "Be": 0.0}, "threshold_shift_V": -0.583, "largest_force_left_eV_per_angstrom": 0.067, "dopants": {"Be": {"effective_coordination_number": 3.27, "oxygen_bond_angstrom": 1.596, "share_of_its_oxygens_on_Si": 0.29, "share_of_its_oxygens_on_Hf": 0.71}, "Gd": {"effective_coordination_number": 4.97, "oxygen_bond_angstrom": 2.273, "share_of_its_oxygens_on_Si": 0.5, "share_of_its_oxygens_on_Hf": 0.5}}, "Si_O_Si_bridges": 41, "oxygens_on_one_Si": 14, "O_O_bonds": 0}, "structure_from_the_learned_potentials": {"cell_angstrom": [10.5, 10.5, 29.0], "elements": "O O O O O O O O Si O Si O O O Si O Si O O Si O Si O O Si Si Si O O O Si O O O Si O Si O O O Si O O O O O O O O Si Si Si Si O Si O O O O Si O O Si O Si O Si O O O Si Si Hf O O Hf Hf O O O O Hf O O O O O Hf O Hf O O O O Hf O O Hf O Hf O Hf O O O O O O Hf O O O O Hf Hf Hf O Hf O O Hf O O O Hf O Hf O O O Hf Hf O O Hf O Hf O O O Hf O Hf O O Gd O Gd Gd Gd O Gd O O O Gd O O O O O Be Be", "tags": "0010101011011011001010000001111001010101011010001010001011110011101010112121222212122121111211212112121222112222121121221121221221221121111212111111111111111111111", "positions_angstrom": [[5.346, 7.885, 5.639], [6.791, 5.822, 6.04], [6.173, 1.016, 13.87], [0.037, 2.566, 6.855], [6.735, 8.009, 9.574], [3.437, 4.273, 8.274], [2.422, 4.948, 15.546], [1.665, 0.792, 5.887], [4.441, 9.546, 11.526], [8.748, 4.939, 12.444], [1.586, 2.216, 6.649], [7.425, 5.488, 10.078], [0.637, 8.59, 11.782], [2.336, 8.826, 7.385], [8.138, 0.962, 9.618], [1.708, 2.947, 10.145], [7.77, 0.373, 6.488], [4.191, 5.452, 6.015], [8.029, 3.773, 16.667], [1.474, 7.513, 7.862], [6.522, 3.564, 14.168], [8.383, 5.905, 6.309], [7.542, 0.557, 8.083], [5.347, 9.317, 7.835], [9.937, 8.491, 6.099], [5.214, 8.133, 8.95], [2.143, 9.734, 6.024], [10.486, 3.147, 11.892], [7.365, 7.418, 12.037], [4.313, 8.45, 10.283], [1.373, 9.953, 12.294], [5.153, 6.782, 8.035], [8.458, 3.424, 8.174], [5.394, 2.793, 11.946], [2.932, 2.97, 9.089], [5.38, 9.288, 12.852], [5.375, 6.476, 6.438], [9.311, 7.406, 10.305], [8.534, 5.994, 7.934], [2.963, 9.759, 12.14], [9.028, 3.075, 6.676], [7.886, 8.608, 14.683], [9.858, 4.659, 9.925], [8.937, 9.77, 6.188], [0.564, 5.974, 11.76], [9.098, 7.178, 5.562], [3.725, 9.862, 5.583], [1.899, 6.135, 7.082], [9.675, 1.65, 9.731], [8.52, 4.809, 9.044], [7.702, 7.087, 10.478], [2.922, 4.879, 6.843], [5.168, 9.394, 6.207], [10.449, 7.977, 7.553], [0.072, 0.893, 14.726], [0.84, 8.941, 5.32], [6.984, 2.057, 10.059], [0.922, 0.731, 11.437], [8.138, 10.329, 10.765], [0.41, 2.096, 10.723], [6.382, 10.398, 5.774], [2.355, 1.893, 8.035], [0.363, 7.316, 10.778], [4.333, 2.468, 9.656], [5.456, 2.511, 13.525], [8.192, 1.866, 5.98], [5.479, 1.909, 10.604], [2.261, 3.598, 6.051], [1.406, 7.306, 9.504], [8.988, 4.465, 5.824], [10.015, 4.668, 11.558], [8.628, 5.238, 16.448], [3.934, 2.362, 23.255], [1.026, 9.388, 18.248], [2.645, 4.115, 23.625], [7.597, 9.376, 19.529], [1.269, 4.114, 22.155], [0.147, 9.364, 21.858], [7.926, 5.857, 21.664], [7.921, 9.359, 21.664], [4.11, 2.256, 17.567], [3.931, 9.362, 23.256], [6.182, 8.944, 18.07], [5.4, 5.863, 21.857], [5.085, 7.612, 23.676], [7.114, 4.076, 19.718], [2.673, 9.362, 21.672], [7.853, 5.924, 19.483], [1.908, 5.854, 18.151], [1.835, 9.254, 16.195], [8.872, 0.267, 18.819], [7.891, 7.611, 23.616], [9.015, 8.0, 19.178], [0.96, 10.207, 13.885], [1.268, 7.615, 22.157], [9.793, 5.574, 19.294], [2.64, 0.612, 23.627], [2.718, 9.268, 19.538], [1.452, 7.613, 20.049], [3.937, 5.862, 23.253], [1.455, 0.707, 19.97], [6.52, 4.114, 22.15], [6.673, 0.668, 20.05], [10.332, 7.615, 23.68], [5.087, 4.113, 23.678], [2.643, 7.615, 23.628], [1.551, 2.46, 17.9], [1.603, 4.028, 20.055], [9.18, 9.362, 23.248], [2.677, 5.866, 21.672], [0.149, 2.364, 21.859], [5.396, 9.364, 21.86], [4.132, 4.026, 19.729], [9.181, 2.363, 23.248], [4.696, 0.314, 17.312], [0.223, 0.831, 18.348], [5.083, 0.613, 23.68], [3.119, 2.382, 19.406], [7.89, 0.615, 23.613], [10.33, 0.613, 23.677], [6.746, 8.094, 16.109], [3.362, 8.762, 17.504], [7.892, 4.116, 23.626], [6.622, 7.486, 20.029], [6.513, 0.614, 22.148], [7.923, 2.371, 21.665], [0.241, 7.339, 18.439], [0.152, 5.865, 21.864], [10.334, 4.112, 23.679], [3.952, 0.376, 19.242], [1.266, 0.614, 22.155], [9.181, 5.861, 23.251], [0.209, 0.288, 16.284], [10.249, 5.13, 16.771], [6.515, 7.614, 22.147], [4.046, 7.81, 19.953], [3.308, 5.824, 19.633], [3.057, 0.395, 16.065], [0.292, 7.751, 16.476], [2.675, 2.36, 21.673], [0.466, 4.144, 18.454], [5.397, 2.364, 21.859], [7.599, 2.168, 19.049], [9.588, 2.641, 18.72], [5.718, 6.692, 15.234], [7.592, 2.062, 15.453], [9.025, 0.84, 14.241], [0.734, 6.189, 14.99], [2.666, 2.702, 15.769], [7.151, 5.732, 13.538], [4.827, 6.317, 18.226], [7.725, 9.624, 12.748], [5.496, 9.681, 15.638], [8.738, 5.865, 14.969], [0.739, 2.33, 14.781], [3.756, 6.485, 16.302], [6.689, 1.394, 17.377], [7.812, 6.34, 17.383], [2.407, 7.727, 15.038], [4.043, 2.511, 14.201], [5.09, 0.361, 10.867], [5.384, 10.16, 14.187], [5.29, 7.633, 18.992]]}, "structure_after_r2SCAN": {"cell_angstrom": [10.5, 10.5, 29.0], "elements": "O O O O O O O O Si O Si O O O Si O Si O O Si O Si O O Si Si Si O O O Si O O O Si O Si O O O Si O O O O O O O O Si Si Si Si O Si O O O O Si O O Si O Si O Si O O O Si Si Hf O O Hf Hf O O O O Hf O O O O O Hf O Hf O O O O Hf O O Hf O Hf O Hf O O O O O O Hf O O O O Hf Hf Hf O Hf O O Hf O O O Hf O Hf O O O Hf Hf O O Hf O Hf O O O Hf O Hf O O Gd O Gd Gd Gd O Gd O O O Gd O O O O O Be Be", "tags": "0010101011011011001010000001111001010101011010001010001011110011101010112121222212122121111211212112121222112222121121221121221221221121111212111111111111111111111", "positions_angstrom": [[5.346, 7.885, 5.639], [6.791, 5.822, 6.04], [6.037, 0.865, 13.808], [0.037, 2.566, 6.855], [6.73, 7.999, 9.566], [3.437, 4.273, 8.274], [2.271, 4.729, 15.282], [1.665, 0.792, 5.887], [4.399, 9.508, 11.481], [8.705, 4.862, 12.352], [1.586, 2.216, 6.649], [7.392, 5.452, 10.05], [0.595, 8.559, 11.701], [2.336, 8.826, 7.385], [8.146, 0.93, 9.614], [1.699, 2.948, 10.131], [7.77, 0.373, 6.488], [4.191, 5.452, 6.015], [7.977, 3.547, 16.661], [1.474, 7.513, 7.862], [6.3, 3.387, 14.26], [8.383, 5.905, 6.309], [7.542, 0.557, 8.083], [5.347, 9.317, 7.835], [9.937, 8.491, 6.099], [5.214, 8.133, 8.95], [2.143, 9.734, 6.024], [10.494, 3.119, 11.876], [7.305, 7.324, 12.007], [4.272, 8.426, 10.238], [1.338, 9.904, 12.213], [5.153, 6.782, 8.035], [8.458, 3.424, 8.174], [5.485, 2.781, 11.921], [2.932, 2.97, 9.089], [5.297, 9.145, 12.789], [5.375, 6.476, 6.438], [9.284, 7.349, 10.282], [8.534, 5.994, 7.934], [2.921, 9.737, 12.064], [9.028, 3.075, 6.676], [7.883, 8.414, 14.663], [9.88, 4.657, 9.891], [8.937, 9.77, 6.188], [0.533, 5.942, 11.766], [9.098, 7.178, 5.562], [3.725, 9.862, 5.583], [1.899, 6.135, 7.082], [9.671, 1.645, 9.71], [8.52, 4.809, 9.044], [7.676, 7.049, 10.46], [2.922, 4.879, 6.843], [5.168, 9.394, 6.207], [10.449, 7.977, 7.553], [-0.074, 0.684, 14.63], [0.84, 8.941, 5.32], [6.988, 2.025, 10.03], [0.91, 0.703, 11.384], [8.148, 10.282, 10.735], [0.411, 2.077, 10.697], [6.382, 10.398, 5.774], [2.355, 1.893, 8.035], [0.336, 7.266, 10.747], [4.322, 2.451, 9.666], [5.319, 2.35, 13.468], [8.192, 1.866, 5.98], [5.49, 1.881, 10.581], [2.261, 3.598, 6.051], [1.393, 7.252, 9.49], [8.988, 4.465, 5.824], [10.004, 4.623, 11.522], [8.514, 5.013, 16.314], [3.856, 2.032, 23.017], [0.924, 9.094, 18.057], [2.567, 3.785, 23.387], [7.526, 9.053, 19.326], [1.191, 3.784, 21.917], [0.068, 9.034, 21.621], [7.848, 5.527, 21.427], [7.843, 9.029, 21.426], [3.994, 2.003, 17.37], [3.853, 9.032, 23.018], [6.085, 8.647, 17.902], [5.322, 5.533, 21.619], [5.007, 7.282, 23.438], [7.006, 3.762, 19.582], [2.595, 9.032, 21.435], [7.75, 5.599, 19.288], [1.815, 5.515, 17.947], [1.731, 9.007, 15.999], [8.771, -0.038, 18.629], [7.813, 7.28, 23.379], [8.941, 7.683, 18.968], [0.897, 10.094, 13.789], [1.19, 7.285, 21.919], [9.673, 5.242, 19.093], [2.562, 0.282, 23.389], [2.624, 8.945, 19.313], [1.37, 7.285, 19.81], [3.858, 5.532, 23.015], [1.364, 0.388, 19.777], [6.442, 3.783, 21.912], [6.584, 0.326, 19.849], [10.253, 7.284, 23.442], [5.009, 3.782, 23.44], [2.565, 7.285, 23.39], [1.429, 2.15, 17.711], [1.47, 3.689, 19.833], [9.101, 9.032, 23.01], [2.598, 5.536, 21.434], [0.071, 2.034, 21.621], [5.317, 9.034, 21.622], [3.999, 3.726, 19.533], [9.103, 2.033, 23.011], [4.607, 0.097, 17.146], [0.118, 0.524, 18.19], [5.004, 0.283, 23.442], [2.983, 2.095, 19.211], [7.811, 0.285, 23.375], [10.252, 0.283, 23.439], [6.662, 7.858, 15.98], [3.214, 8.413, 17.277], [7.814, 3.785, 23.388], [6.538, 7.165, 19.814], [6.434, 0.284, 21.91], [7.845, 2.041, 21.427], [0.146, 7.015, 18.209], [0.074, 5.535, 21.626], [10.256, 3.781, 23.441], [3.82, 0.081, 19.022], [1.188, 0.284, 21.917], [9.103, 5.531, 23.013], [0.069, 0.024, 16.146], [10.142, 4.967, 16.619], [6.437, 7.284, 21.909], [3.961, 7.514, 19.728], [3.222, 5.534, 19.407], [2.972, 0.127, 15.888], [0.216, 7.504, 16.269], [2.596, 2.03, 21.435], [0.346, 3.84, 18.236], [5.319, 2.034, 21.622], [7.539, 1.866, 18.959], [9.506, 2.321, 18.58], [5.62, 6.517, 15.03], [7.505, 1.856, 15.406], [8.902, 0.59, 14.089], [0.586, 5.979, 14.703], [2.526, 2.487, 15.58], [6.945, 5.501, 13.374], [4.737, 6.009, 18.019], [7.67, 9.526, 12.737], [5.434, 9.469, 15.521], [8.547, 5.558, 14.812], [0.495, 2.158, 14.733], [3.631, 6.268, 16.077], [6.572, 1.156, 17.278], [7.681, 6.122, 17.217], [2.266, 7.541, 14.771], [3.813, 2.26, 13.896], [5.09, 0.334, 10.87], [5.264, 9.994, 14.113], [5.213, 7.322, 18.788]]}, "run_times": ["melt and quench of 2 cells with the learned potential PET-MAD, 64 runs (163 atoms): 2,070 to 7,181 s each on 4 vCPUs (AMD EPYC, Intel Xeon).", "r²SCAN relaxation in VASP, 127 runs (163 atoms): 736 to 7,932 s each on 16 vCPUs (AMD EPYC, Intel Xeon).", "HSE06 single point in VASP, 4 runs (163 atoms): 1,262 to 3,246 s each on 16 vCPUs (AMD EPYC)."]}